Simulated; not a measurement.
{"series": "On HfF₄(100) with one added HfF₄ unit, Al(CH₃)₂L hands one L to one Hf atom, and leaves with one of the surface's halogen atoms", "what_changes": "the ligand L", "about": "These values are gathered from the members' own records, and the series may have further members that aren't given here. A pair of members is compared in the methods that have both. The methods disagree on it if two put it in opposite orders, each by more than any stated margin, and it's otherwise too close to tell if one is within that margin. Signs are counted likewise. A percentage is null where the mean size is within the margin. Agreement between methods doesn't show that they're right.", "quantities": [{"quantity": "the largest rise on the whole way from the reactants to the products, any desorption included, in eV", "methods_and_checks": ["A model of a step in thermal atomic layer etching. Materials and reagents are varied systematically, so this pair needn't be a known or workable etch. A star marks what is bound to the surface. Each gas is the one written molecule, though some would condense or form dimers, as those of Al and Ga do strongly. Plane-wave PAW DFT on slabs in the DFT code, with no zero-point terms. A learned potential proposed the structures, r²SCAN+rVV10 converged them, and any other method is a single point on those. This sort missed our check against the temperatures at which chlorosilanes begin to exchange Cl for F on fluoride powders, which tests only an order. Over 14 cases, the path's highest point over the free reagent in r²SCAN+rVV10 put 16 of 22 like pairs (73%) in the measured order, where the mark was 75% and chance gives 50%. No other reagent or sort of surface was tested. Si(CH₃)₄, which doesn't react, lay above SiCl₄ on 5 of the 5 fluorides that have both values, where the mark was 5 of 6. No single step's measured barrier was found. RPBE has no dispersion term, so can put a state that dispersion binds, as it does a large adsorbed molecule, far too high. The methods' agreement is therefore also counted without it. A search with twice the effort and another seed led DFT to a highest saddle or a product over 0.1 eV lower in 8 of 28 repeated cases (by up to 1.19 eV), and to another sort of outcome in 3. On bare oxides alone, it found a lower one in 4 of 7. "], "members": [{"member": "CH₃", "note": "F* + Al(CH₃)₃ → CH₃* + AlF(CH₃)₂. Al goes to a terminal F of the same Hf atom. The Al–F bond is already made at the path's start, and its forming may have a barrier. In r²SCAN+rVV10 this path's own products lie 1.4 eV above the saddle. Its starting surface lies 0.1 eV above its lowest form. In r²SCAN+rVV10 it is the leaving molecule's desorption (with any later settling of the surface), after the exchange, from the most strongly bound state that was found, into which no path was calculated. Along the path alone it's 2.17 eV. ", "r²SCAN+rVV10": 2.6, "HSE06-D3(BJ)": 2.46, "rev-vdW-DF2": 2.12, "RPBE": 1.09, "ωB97M-V": 2.56}, {"member": "Cl", "note": "F* + AlCl(CH₃)₂ → Cl* + AlF(CH₃)₂. Al goes to a terminal F of the same Hf atom. Another pose relaxed to a reacted state, so there may be an easier way. The Al–F bond is already made at the path's start, and its forming may have a barrier. In r²SCAN+rVV10 this path's own products lie 1.4 eV above the saddle. Its starting surface lies 0.1 eV above its lowest form. In r²SCAN+rVV10 it is the leaving molecule's desorption (with any later settling of the surface), after the exchange, from the most strongly bound state that was found, into which no path was calculated. Along the path alone it's 1.98 eV. Its own record lists a doubt.", "r²SCAN+rVV10": 2.48, "HSE06-D3(BJ)": 2.28, "rev-vdW-DF2": 1.99, "RPBE": 0.89, "ωB97M-V": 2.43}], "agreement": {"margin": 0.03, "all methods but RPBE": {"on_each_member's_sign": {"agree": 2, "disagree": 0}, "on_each_pair's_order": {"agree": 1, "disagree": 0}}, "all methods": {"on_each_member's_sign": {"agree": 2, "disagree": 0}, "on_each_pair's_order": {"agree": 1, "disagree": 0}}, "HSE06-D3(BJ) against r²SCAN+rVV10": {"on_each_member's_sign": {"agree": 2, "disagree": 0}, "on_each_pair's_order": {"agree": 1, "disagree": 0}, "mean_difference": -0.17, "mean_absolute_difference_as_percent_of_the_mean_size": 6.7, "mean_absolute_difference_in_changes_between_members_as_percent_of_their_mean_size": 50.0}, "rev-vdW-DF2 against r²SCAN+rVV10": {"on_each_member's_sign": {"agree": 2, "disagree": 0}, "on_each_pair's_order": {"agree": 1, "disagree": 0}, "mean_difference": -0.485, "mean_absolute_difference_as_percent_of_the_mean_size": 19.1, "mean_absolute_difference_in_changes_between_members_as_percent_of_their_mean_size": 8.3}, "ωB97M-V against r²SCAN+rVV10": {"on_each_member's_sign": {"agree": 2, "disagree": 0}, "on_each_pair's_order": {"agree": 1, "disagree": 0}, "mean_difference": -0.045, "mean_absolute_difference_as_percent_of_the_mean_size": 1.8, "mean_absolute_difference_in_changes_between_members_as_percent_of_their_mean_size": 8.3}, "RPBE against r²SCAN+rVV10": {"on_each_member's_sign": {"agree": 2, "disagree": 0}, "on_each_pair's_order": {"agree": 1, "disagree": 0}, "mean_difference": -1.55, "mean_absolute_difference_as_percent_of_the_mean_size": 61.0, "mean_absolute_difference_in_changes_between_members_as_percent_of_their_mean_size": 66.7}}}, {"quantity": "the saddle's energy from the gas, in eV", "methods_and_checks": ["A model of a step in thermal atomic layer etching. Materials and reagents are varied systematically, so this pair needn't be a known or workable etch. A star marks what is bound to the surface. Each gas is the one written molecule, though some would condense or form dimers, as those of Al and Ga do strongly. Plane-wave PAW DFT on slabs in the DFT code, with no zero-point terms. A learned potential proposed the structures, r²SCAN+rVV10 converged them, and any other method is a single point on those. This sort missed our check against the temperatures at which chlorosilanes begin to exchange Cl for F on fluoride powders, which tests only an order. Over 14 cases, the path's highest point over the free reagent in r²SCAN+rVV10 put 16 of 22 like pairs (73%) in the measured order, where the mark was 75% and chance gives 50%. No other reagent or sort of surface was tested. Si(CH₃)₄, which doesn't react, lay above SiCl₄ on 5 of the 5 fluorides that have both values, where the mark was 5 of 6. No single step's measured barrier was found. RPBE has no dispersion term, so can put a state that dispersion binds, as it does a large adsorbed molecule, far too high. The methods' agreement is therefore also counted without it. A search with twice the effort and another seed led DFT to a highest saddle or a product over 0.1 eV lower in 8 of 28 repeated cases (by up to 1.19 eV), and to another sort of outcome in 3. On bare oxides alone, it found a lower one in 4 of 7. "], "members": [{"member": "CH₃", "note": "F* + Al(CH₃)₃ → CH₃* + AlF(CH₃)₂. Al goes to a terminal F of the same Hf atom. The Al–F bond is already made at the path's start, and its forming may have a barrier. In r²SCAN+rVV10 this path's own products lie 1.4 eV above the saddle. Its starting surface lies 0.1 eV above its lowest form.", "r²SCAN+rVV10": -1.17, "HSE06-D3(BJ)": -1.14, "rev-vdW-DF2": -0.93, "RPBE": -0.18, "ωB97M-V": -1.18}, {"member": "Cl", "note": "F* + AlCl(CH₃)₂ → Cl* + AlF(CH₃)₂. Al goes to a terminal F of the same Hf atom. Another pose relaxed to a reacted state, so there may be an easier way. The Al–F bond is already made at the path's start, and its forming may have a barrier. In r²SCAN+rVV10 this path's own products lie 1.4 eV above the saddle. Its starting surface lies 0.1 eV above its lowest form. Its own record lists a doubt.", "r²SCAN+rVV10": -1.36, "HSE06-D3(BJ)": -1.31, "rev-vdW-DF2": -1.1, "RPBE": -0.25, "ωB97M-V": -1.38}], "agreement": {"margin": 0.03, "all methods but RPBE": {"on_each_member's_sign": {"agree": 2, "disagree": 0}, "on_each_pair's_order": {"agree": 1, "disagree": 0}}, "all methods": {"on_each_member's_sign": {"agree": 2, "disagree": 0}, "on_each_pair's_order": {"agree": 1, "disagree": 0}}, "HSE06-D3(BJ) against r²SCAN+rVV10": {"on_each_member's_sign": {"agree": 2, "disagree": 0}, "on_each_pair's_order": {"agree": 1, "disagree": 0}, "mean_difference": 0.04, "mean_absolute_difference_as_percent_of_the_mean_size": 3.2, "mean_absolute_difference_in_changes_between_members_as_percent_of_their_mean_size": 10.5}, "rev-vdW-DF2 against r²SCAN+rVV10": {"on_each_member's_sign": {"agree": 2, "disagree": 0}, "on_each_pair's_order": {"agree": 1, "disagree": 0}, "mean_difference": 0.25, "mean_absolute_difference_as_percent_of_the_mean_size": 19.8, "mean_absolute_difference_in_changes_between_members_as_percent_of_their_mean_size": 10.5}, "ωB97M-V against r²SCAN+rVV10": {"on_each_member's_sign": {"agree": 2, "disagree": 0}, "on_each_pair's_order": {"agree": 1, "disagree": 0}, "mean_difference": -0.015, "mean_absolute_difference_as_percent_of_the_mean_size": 1.2, "mean_absolute_difference_in_changes_between_members_as_percent_of_their_mean_size": 5.3}, "RPBE against r²SCAN+rVV10": {"on_each_member's_sign": {"agree": 2, "disagree": 0}, "on_each_pair's_order": {"agree": 1, "disagree": 0}, "mean_difference": 1.05, "mean_absolute_difference_as_percent_of_the_mean_size": 83.0, "mean_absolute_difference_in_changes_between_members_as_percent_of_their_mean_size": 63.2}}}, {"quantity": "the adsorption energy, in eV", "methods_and_checks": ["A model of a step in thermal atomic layer etching. Materials and reagents are varied systematically, so this pair needn't be a known or workable etch. A star marks what is bound to the surface. Each gas is the one written molecule, though some would condense or form dimers, as those of Al and Ga do strongly. Plane-wave PAW DFT on slabs in the DFT code, with no zero-point terms. A learned potential proposed the structures, r²SCAN+rVV10 converged them, and any other method is a single point on those. This sort missed our check against the temperatures at which chlorosilanes begin to exchange Cl for F on fluoride powders, which tests only an order. Over 14 cases, the path's highest point over the free reagent in r²SCAN+rVV10 put 16 of 22 like pairs (73%) in the measured order, where the mark was 75% and chance gives 50%. No other reagent or sort of surface was tested. Si(CH₃)₄, which doesn't react, lay above SiCl₄ on 5 of the 5 fluorides that have both values, where the mark was 5 of 6. No single step's measured barrier was found. RPBE has no dispersion term, so can put a state that dispersion binds, as it does a large adsorbed molecule, far too high. The methods' agreement is therefore also counted without it. A search with twice the effort and another seed led DFT to a highest saddle or a product over 0.1 eV lower in 8 of 28 repeated cases (by up to 1.19 eV), and to another sort of outcome in 3. On bare oxides alone, it found a lower one in 4 of 7. "], "members": [{"member": "CH₃", "note": "F* + Al(CH₃)₃ → CH₃* + AlF(CH₃)₂. The gas is bound as an adduct, by its Al to the surface's F. Its starting surface lies 0.1 eV above its lowest form. ", "r²SCAN+rVV10": -1.46, "HSE06-D3(BJ)": -1.39, "rev-vdW-DF2": -1.15, "RPBE": -0.4, "ωB97M-V": -1.39}, {"member": "Cl", "note": "F* + AlCl(CH₃)₂ → Cl* + AlF(CH₃)₂. The gas is bound as an adduct, by its Al to the surface's F. Its starting surface lies 0.1 eV above its lowest form. Its own record lists a doubt.", "r²SCAN+rVV10": -1.94, "HSE06-D3(BJ)": -1.8, "rev-vdW-DF2": -1.51, "RPBE": -0.13, "ωB97M-V": -1.99}], "agreement": {"margin": 0.03, "all methods but RPBE": {"on_each_member's_sign": {"agree": 2, "disagree": 0}, "on_each_pair's_order": {"agree": 1, "disagree": 0}}, "all methods": {"on_each_member's_sign": {"agree": 2, "disagree": 0}, "on_each_pair's_order": {"agree": 0, "disagree": 1}}, "HSE06-D3(BJ) against r²SCAN+rVV10": {"on_each_member's_sign": {"agree": 2, "disagree": 0}, "on_each_pair's_order": {"agree": 1, "disagree": 0}, "mean_difference": 0.105, "mean_absolute_difference_as_percent_of_the_mean_size": 6.2, "mean_absolute_difference_in_changes_between_members_as_percent_of_their_mean_size": 14.6}, "rev-vdW-DF2 against r²SCAN+rVV10": {"on_each_member's_sign": {"agree": 2, "disagree": 0}, "on_each_pair's_order": {"agree": 1, "disagree": 0}, "mean_difference": 0.37, "mean_absolute_difference_as_percent_of_the_mean_size": 21.8, "mean_absolute_difference_in_changes_between_members_as_percent_of_their_mean_size": 25.0}, "ωB97M-V against r²SCAN+rVV10": {"on_each_member's_sign": {"agree": 2, "disagree": 0}, "on_each_pair's_order": {"agree": 1, "disagree": 0}, "mean_difference": 0.01, "mean_absolute_difference_as_percent_of_the_mean_size": 3.5, "mean_absolute_difference_in_changes_between_members_as_percent_of_their_mean_size": 25.0}, "RPBE against r²SCAN+rVV10": {"on_each_member's_sign": {"agree": 2, "disagree": 0}, "on_each_pair's_order": {"agree": 0, "disagree": 1}, "mean_difference": 1.44, "mean_absolute_difference_as_percent_of_the_mean_size": 84.4, "mean_absolute_difference_in_changes_between_members_as_percent_of_their_mean_size": 156.2}}}, {"quantity": "the reaction energy, in eV", "methods_and_checks": ["A model of a step in thermal atomic layer etching. Materials and reagents are varied systematically, so this pair needn't be a known or workable etch. A star marks what is bound to the surface. Each gas is the one written molecule, though some would condense or form dimers, as those of Al and Ga do strongly. Plane-wave PAW DFT on slabs in the DFT code, with no zero-point terms. A learned potential proposed the structures, r²SCAN+rVV10 converged them, and any other method is a single point on those. This sort missed our check against the temperatures at which chlorosilanes begin to exchange Cl for F on fluoride powders, which tests only an order. Over 14 cases, the path's highest point over the free reagent in r²SCAN+rVV10 put 16 of 22 like pairs (73%) in the measured order, where the mark was 75% and chance gives 50%. No other reagent or sort of surface was tested. Si(CH₃)₄, which doesn't react, lay above SiCl₄ on 5 of the 5 fluorides that have both values, where the mark was 5 of 6. No single step's measured barrier was found. RPBE has no dispersion term, so can put a state that dispersion binds, as it does a large adsorbed molecule, far too high. The methods' agreement is therefore also counted without it. A search with twice the effort and another seed led DFT to a highest saddle or a product over 0.1 eV lower in 8 of 28 repeated cases (by up to 1.19 eV), and to another sort of outcome in 3. On bare oxides alone, it found a lower one in 4 of 7. "], "members": [{"member": "CH₃", "note": "F* + Al(CH₃)₃ → CH₃* + AlF(CH₃)₂. The surfaces before and after are each in the lowest form that was found with the ligand on that atom, and not the path's own. Any moves count from a rebuilt surface, 0.09 eV below the prepared one in r²SCAN+rVV10, in which the Hf atom has 6 F as neighbours. r²SCAN+rVV10 chose those forms, and in rev-vdW-DF2, RPBE and HSE06-D3(BJ) the path's own starting surface is lower.", "r²SCAN+rVV10": 0.3, "rev-vdW-DF2": 0.1, "RPBE": -0.37, "HSE06-D3(BJ)": 0.09, "ωB97M-V": 0.29}, {"member": "Cl", "note": "F* + AlCl(CH₃)₂ → Cl* + AlF(CH₃)₂. The surfaces before and after are each in the lowest form that was found with the ligand on that atom, and not the path's own. Any moves count from a rebuilt surface, 0.09 eV below the prepared one in r²SCAN+rVV10, in which the Hf atom has 6 F as neighbours. r²SCAN+rVV10 chose those forms, and in rev-vdW-DF2, RPBE and HSE06-D3(BJ) the path's own starting surface is lower, and in rev-vdW-DF2 and RPBE the path's own product is lower. Its own record lists a doubt.", "r²SCAN+rVV10": 0.01, "rev-vdW-DF2": 0.01, "RPBE": 0.08, "HSE06-D3(BJ)": 0.0, "ωB97M-V": 0.01}], "agreement": {"margin": 0.03, "all methods but RPBE": {"on_each_member's_sign": {"agree": 1, "disagree": 0, "too_close_to_tell": 1}, "on_each_pair's_order": {"agree": 1, "disagree": 0}}, "all methods": {"on_each_member's_sign": {"agree": 0, "disagree": 1, "too_close_to_tell": 1}, "on_each_pair's_order": {"agree": 0, "disagree": 1}}, "rev-vdW-DF2 against r²SCAN+rVV10": {"on_each_member's_sign": {"agree": 1, "disagree": 0, "too_close_to_tell": 1}, "on_each_pair's_order": {"agree": 1, "disagree": 0}, "mean_difference": -0.1, "mean_absolute_difference_as_percent_of_the_mean_size": 64.5, "mean_absolute_difference_in_changes_between_members_as_percent_of_their_mean_size": 69.0}, "HSE06-D3(BJ) against r²SCAN+rVV10": {"on_each_member's_sign": {"agree": 1, "disagree": 0, "too_close_to_tell": 1}, "on_each_pair's_order": {"agree": 1, "disagree": 0}, "mean_difference": -0.11, "mean_absolute_difference_as_percent_of_the_mean_size": 71.0, "mean_absolute_difference_in_changes_between_members_as_percent_of_their_mean_size": 69.0}, "ωB97M-V against r²SCAN+rVV10": {"on_each_member's_sign": {"agree": 1, "disagree": 0, "too_close_to_tell": 1}, "on_each_pair's_order": {"agree": 1, "disagree": 0}, "mean_difference": -0.005, "mean_absolute_difference_as_percent_of_the_mean_size": 3.2, "mean_absolute_difference_in_changes_between_members_as_percent_of_their_mean_size": 3.4}, "RPBE against r²SCAN+rVV10": {"on_each_member's_sign": {"agree": 0, "disagree": 1, "too_close_to_tell": 1}, "on_each_pair's_order": {"agree": 0, "disagree": 1}, "mean_difference": -0.3, "mean_absolute_difference_as_percent_of_the_mean_size": 238.7, "mean_absolute_difference_in_changes_between_members_as_percent_of_their_mean_size": 255.2}}}]}